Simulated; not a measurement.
{"formula": "V3Ir", "space_group": "Pm-3n", "property": "relaxed structure and formation energy", "method": {"name": "r²SCAN", "program": "dft", "known_error": "On alloys and other crystals with few anions or none in our tests, it missed measured formation enthalpies by 0.05 eV per atom and volumes by 1.5% on average."}, "notes": ["A learned potential took the relaxation's first steps, and DFT finished it. No distortion of lower symmetry was looked for, except any that an order of spins or orbitals brings, so the crystal may be unstable against one.", "The values with spin–orbit coupling rest on a further run, with no atom moved. All the others leave it out.", "The hull is built from a list of measured and predicted phases of these elements, in the same method. Most of those were relaxed by a learned potential and then loosely by DFT, which in a few left the potential's cell as it was.", "In our tests the cohesive energies of 22 transition metals missed by 0.4 eV per atom on average, and a compound carries its elements' errors in proportion.", "The states at the Fermi level are averaged over about 0.1 eV.", "The formation energy is relative to bcc V and fcc Ir."], "caution": "Some of these results are doubtful; see the notes after them.", "values": {"formation_energy_eV_per_atom": -0.563, "energy_above_hull_meV_per_atom": 0, "cohesive_energy_eV_per_atom": 5.85, "band_gap_eV": 0.0, "states_at_fermi_level_per_eV_per_atom": 0.45, "unenhanced_sommerfeld_coefficient_mJ_per_K2_per_mol_of_atoms": 1.05, "density_g_per_cm3": 10.65, "volume_Å3_per_atom": 13.45, "magnetic_order": "none", "formation_energy_with_spin_orbit_eV_per_atom": -0.572, "band_gap_with_spin_orbit_eV": 0.0, "states_at_fermi_level_with_spin_orbit_per_eV_per_atom": 0.46, "dimensions_of_bonding": 3, "is_polar": false, "nearest_neighbours_Å": {"V–V": 2.38, "V–Ir": 2.66}, "neighbours": {"V": "10 V (2 at 2.38 and 8 at 2.91 Å) and 4 Ir at 2.66 Å", "Ir": "12 V at 2.66 Å [icosahedron]"}, "lowest_mixture_of_other_formulas": [{"formula": "V5Ir", "space_group": "Cmmm", "share_of_atoms": 0.75, "formation_energy_eV_per_atom": -0.354, "structure_is_from": "Alexandria"}, {"formula": "VIr", "space_group": "Cmmm", "share_of_atoms": 0.25, "formation_energy_eV_per_atom": -0.605, "structure_is_from": "the Materials Project"}], "energy_above_that_mixture_meV_per_atom": -146}, "measured": ["Measured at an unlisted temperature: a = 4.786 Å (Giessen et al., Journal of the Less-Common Metals 13, 62, 1967; COD 1523683). The relaxed volume is 1.9% smaller.", "Measured: band gap 0 eV (A15, a metal, no gap).", "Measured: volume 13.70 Å³/atom (diffraction)."], "structure": {"cell": {"a": 4.756}, "sites": [["V", "6c", 0.25, 0, 0.5], ["Ir", "2a", 0, 0, 0]], "relaxed_in": "r²SCAN", "before_relaxation": {"source": "a measured one from the Crystallography Open Database", "space_group": "Pm-3n", "cell": {"a": 4.786}, "sites": [["V", "6c", 0.25, 0, 0.5], ["Ir", "2a", 0, 0, 0]]}}, "notes_on_the_results": {"notes": ["Learned potentials relaxed some other structures of this formula and put them higher, and DFT didn't calculate them, so one may still be lower. The nearest are in space groups Fm-3m and P6_3/mmc, and are estimated to lie about 55 and 225 meV per atom higher.", "The relaxed crystal is itself among the listed phases, one from the Materials Project, and the Materials Project or the COD lists a sample in its space group.", "No lower state came from starting with parallel or opposed spins."]}, "run_times": {"relaxation_and_ground_state": ["r²SCAN single point, 8 runs (8 atoms): from 2 s (432 k-points, light settings) to 50 s (500 k-points, spin-polarised, light settings) on 4 vCPUs, summing to 2.2 min.", "r²SCAN single point, 3 runs (16 atoms, spin-polarised, light settings): from 27 s (6×6×6 k-mesh) to 75 s (250 k-points) on 16 vCPUs, summing to 2.3 min.", "r²SCAN relaxation (8 atoms, 500 k-points, 4 steps): 24 s on 4 vCPUs (AMD EPYC).", "r²SCAN single point with band energies, 2 runs (8 atoms, 500 k-points, bands at 85 k-points): 17 s each on 4 vCPUs (Intel Xeon).", "r²SCAN single point with density of states (8 atoms, 256 k-points, 2,048-point k-mesh for the density of states): 11 s on 4 vCPUs (Intel Xeon).", "r²SCAN+SOC single point with density of states (8 atoms, 256 k-points, 2,048-point k-mesh for the density of states): 20 s on 16 vCPUs (AMD EPYC).", "Together these used 55 vCPU-minutes."]}}